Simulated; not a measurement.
{"formula": "Ca2RhZn3", "space_group": "P6_3/mmc", "property": "electric field gradients and quadrupole couplings", "method": {"name": "r²SCAN", "program": "dft", "known_error": "In our tests on 74 crystals, 83 quadrupole couplings of various elements lay typically 10% from the measured ones, and within 25% four times in five, though small ones can be far off."}, "notes": ["The gradients are for atoms at rest. Vzz is the tensor's principal value of largest size. A coupling is the size of eQVzz/h, for the isotope's tabulated quadrupole moment Q (Stone, IAEA, INDC(NDS)-0833, 2021)."], "caution": "Some of these results are doubtful; see the notes after them.", "structure": {"cell": {"a": 5.373, "c": 8.957}, "sites": [["Ca", "4f", "1/3", "2/3", 0.0543], ["Rh", "2a", 0, 0, 0], ["Zn", "6h", 0.8384, 0.6768, 0.25]], "relaxed_in": "r²SCAN", "starting_structure": "a guess, made by putting other elements into another crystal's structure, and relaxing or resizing it with learned potentials"}, "values": {"sites": {"Ca": {"Vzz_1e21_V_per_m2": 1.05, "asymmetry": 0.0, "isotope": "43Ca", "quadrupole_coupling_size_MHz": 1.03, "highest_NQR_line_MHz": 0.221}, "Rh": {"Vzz_1e21_V_per_m2": -6.38, "asymmetry": 0.0}, "Zn": {"Vzz_1e21_V_per_m2": -3.21, "asymmetry": 0.99, "isotope": "67Zn", "quadrupole_coupling_size_MHz": 9.47, "highest_NQR_line_MHz": 2.51}}}, "ground_state": {"method": "r²SCAN", "program": "dft", "energy_above_hull_meV_per_atom": 0, "magnetic_order": "none"}, "notes_on_the_results": {"notes": ["At Ca and Rh, a coarser mesh of k-points may change the gradient by up to a quarter, or by 0.04 × 10²¹ V/m² where it is small.", "Where the asymmetry is near 1, Vzz's sign and axis say little.", "The remaining notes are on the crystal's structure and ground state.", "Learned potentials relaxed some other structures of this formula and put them higher, and DFT didn't calculate them, so one may still be lower."]}, "run_times": {"this_property": ["r²SCAN single point with electric field gradients (12 atoms, 1,008 k-points): 10 s on 16 vCPUs (AMD EPYC).", "r²SCAN single point with electric field gradients (12 atoms, 486 k-points): 20 s on 4 vCPUs (AMD EPYC).", "Together these used 4.0 vCPU-minutes."]}}